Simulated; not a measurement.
{"defect": "interstitial O", "place": "0.6 Å into the Si from interface 1, the upper (001) face of Si under SiO₂", "stack": "Hf₀.₅Zr₀.₅O₂/SiO₂ on Si(001)", "series": ["interstitial O beside site 99 in a stack of HfO₂/SiO₂ on Si(001), and in stacks of the same bonding, by the high-κ layer's share of Zr"], "model": "The clean cell has 289 atoms and is 10.9 × 10.9 Å in the plane. It repeats 16 Å of Si, 6 Å of amorphous SiO₂, 10 Å of amorphous Hf₀.₅Zr₀.₅O₂ and 6 Å of amorphous SiO₂, with no vacuum. The cell is a periodic stack of 16 Å of Si(001), at its own r²SCAN lattice in the plane, and 10 Å of amorphous Hf₀.₅Zr₀.₅O₂, of about 7.5 g/cm³, with 6 Å of amorphous SiO₂ between them on each side. The channel's two faces have 24 Si–O and 4 Si–H bonds, and 2 Si–Si between their own atoms. The film has just enough oxygen to close every shell. The learned potentials NEP89 and PET-MAD melted the film and cooled it over about 160 ps, with restraints that kept the faces' chosen bonds, the layers and a small dipole, and kept it from crystallising. It was chosen from several such quenches for a clean gap and a weak field in the channel, in r²SCAN, as HfO₂/SiO₂ on Si(001), whose elements were then changed. r²SCAN made and undid 12 defects in it, to let it settle, and relaxed its atoms and its period. A real interface has many local structures, and this is only one model.", "method": "Plane-wave PAW DFT in our DFT code, with waves that fade out about a cutoff of 510 eV and end at 561, the one k-point (¼, ¼, ¼) and 0.01 eV of Gaussian smearing. The meta-GGA r²SCAN and the screened hybrid HSE06 each relaxed all the atoms, at a fixed lattice. The learned potential PET-MAD, which knows no charge, relaxed 126 starts near this site and proposed 14 forms. Rough neutral single points, and then the relaxed states' orbitals, suggested which charges could be stable with the Fermi level between about -1.6 and 2.7 eV on HSE06's scale below. No charge past ±4 was tried, nor past ±2 in a cell that differs from the clean one only by an O atom or an added H. r²SCAN relaxed the likeliest forms, and some that were built by rule, with the charge +1, 0, −1 or −2. In each charge that it held, it also relaxed any new form among the lowest two that another learned potential found from those forms and 32 or more distortions. That search had two rounds, whose starts and forms are counted together, repeats included. The second had more and other distortions, and handed up to twice as many forms to r²SCAN. HSE06 relaxed the lowest of them and further starts, with the charge +1 or 0. Each charge's lowest state was then solved again, in every functional, with a free spin and a search for lower electronic states. A charge counts only if it stays at the defect. Its periodic images are removed by this study's own solution of Komsa and Pasquarello's model, with a Gaussian charge and a fitted dipole between layers of calculated permittivity, lined up at the far atoms. As a check, HSE06 relaxed each state again in a cell of twice the area, without that search. A layer's band edges are calculated apart, in the same functional on a k-mesh, and lined up by the potential at its inner atoms. They are the bulk material's, and lack a thin layer's confinement, though a monolayer's are those of the lone sheet. A crystal's have r²SCAN's shift from spin–orbit coupling, which nothing else has, and a glass's lie in the tails of its bands. No energy has vibrations or temperature.", "known_errors": "Against 10 measured levels of dangling bonds at Si and SiC under SiO₂, HSE06 was 0.58 eV off on average (28% of the gap). That failed our check, as it did no better between like cases than predicting no change. On Si its +1/0 levels were on average 0.31 eV too low (28%), and its 0/−1 levels 0.13 eV too high (12%). On SiC those of a C adatom over a second-layer C, which may not be the measured centre, were 2.01 eV too high (62%). Against 46 measured levels of main-group defects in bulk crystals, placed in the middle of such stacks' channels, HSE06 gave a value for 43, and was 0.13 eV off on average (7% of the gap). That missed our marks, but beat predicting no change between like cases. Against 24 measured levels of transition metals placed likewise, HSE06 was 0.18 eV off on average (13% of the gap). That passed our check. Against 9 measured levels in insulators, which are less surely assigned, HSE06 gave a value for 7, and was 0.54 eV off on average (8% of the insulator's calculated gap), mostly too low. That missed our marks, but beat predicting no change between like cases. Against 36 measured valence offsets at insulators, HSE06 was 0.73 eV off on average (36% of their size), mostly too low. That missed our marks, but beat predicting no change between like cases. HSE06's isotropic hyperfine couplings were a median of 22% from 9 measured ones. That missed our marks, but beat predicting no change between like cases. This stack's HSE06 barrier for holes from Si into amorphous SiO₂, as a mean over its interfaces, is 0.60 eV (13%) under the median of 4 laboratories' measurements. This stack's HSE06 barrier for electrons from the valence edge of Si into amorphous SiO₂, as a mean over its interfaces, is 0.63 eV (15%) under the median of 2 laboratories' measurements. A 4×4 k-mesh moved r²SCAN's formation energies of seven defects by up to 0.03 eV (about 1%) in a stack on Si that is 12 Å wide, and a Si vacancy's by 0.18 eV (about 5%) in one of 11 Å. The search for forms had one round unless the method says two, and it can miss a lower one, above all in a glass. After one round, a harder search put some charge over 0.1 eV lower in r²SCAN in 18 of 70 random defects, by 0.55 eV on average (19% of those formation energies) and up to 1.3. After two, a third round did so in 8 of 50 others, by 0.47 eV on average (23% of those formation energies) and up to 1.0. A state with fewer than two unpaired electrons had our DFT code's light search for lower electronic states, and its standard one lowered none of 180 such states. In 139 defects, VASP's r²SCAN levels on the same structures differed by 0.02 eV on average (0.8% of the first layer's HSE06 gap).", "notes": ["In HSE06's charge 0 the added atom has displaced one of the stack's own, which leaves O107 as the interstitial. ", "A cell of twice the area moves HSE06's energy of charge 0 by +0.15 eV, so the values aren't converged to better than that.", "None of the other charges that were tried gave HSE06 a deep level in that range. This cell can't show a shallow level.", "The defect may have further levels in its own layer's wider gap, since a charge whose orbital lies in the bands of Si can't be kept on it here."], "conventions": "Edges, levels and orbitals count from each functional's own valence edge of Si, where that layer comes nearest to the defect. A formation energy has the Fermi level there, and exchanges atoms with O₂ molecules. Atoms keep their numbers in the clean stack. The near atoms' places count from the defect's centre, with z across the layers. Each is at its periodic image nearest that, so a bond may cross the cell's edge. An IAO charge is an atom's charge in our DFT code's intrinsic atomic orbitals.", "band_edges_eV": {"HSE06": {"Si": {"valence": 0.0, "conduction": 1.13}, "amorphous SiO₂": {"valence": -3.86, "conduction": 3.61}, "amorphous Hf₀.₅Zr₀.₅O₂": {"valence": -3.1, "conduction": 2.2}}, "HISS": {"Si": {"valence": 0.0, "conduction": 1.41}, "amorphous SiO₂": {"valence": -4.35, "conduction": 4.19}, "amorphous Hf₀.₅Zr₀.₅O₂": {"valence": -3.53, "conduction": 2.57}}, "TASK": {"Si": {"valence": 0.0, "conduction": 1.0}, "amorphous SiO₂": {"valence": -3.63, "conduction": 4.87}, "amorphous Hf₀.₅Zr₀.₅O₂": {"valence": -2.84, "conduction": 2.16}}, "r²SCAN": {"Si": {"valence": 0.0, "conduction": 0.76}, "amorphous SiO₂": {"valence": -3.26, "conduction": 3.1}, "amorphous Hf₀.₅Zr₀.₅O₂": {"valence": -2.63, "conduction": 1.59}}, "G₀W₀ from HSE06, in the bulk crystal, on HSE06's scale, with no like correction to the defect's levels": {"known_error": "G₀W₀'s edges aren't shown to be better than the hybrids'. It has no vertex terms or vibrations, its gap of Si is 1.41 eV, or 26% over the 1.12 measured at room temperature, and a start from r²SCAN made seven crystals' gaps 6 to 15% narrower.", "Si": {"valence": -0.55, "conduction": 0.86}}}, "lowest held charges as the Fermi level rises through the gap of Si": {"HSE06": ["0"], "HISS": ["0"], "TASK": ["0"], "r²SCAN": ["0"]}, "charge_states": [{"charge": "0", "formation_energy_eV": {"HSE06": -4.43, "HISS": -4.8, "r²SCAN": -4.57}, "in_HSE06": {"net_spin_moment_mu_B": 0, "atoms": [{"atom": "O290", "bonds_angstrom": {"Si175": 1.61, "Si96": 1.618}, "bond_angles_degrees": [152.0], "iao_charge": -0.91}, {"atom": "Si87", "bonds_angstrom": {"O107": 1.65, "Si93": 2.345, "Si78": 2.361, "Si79": 2.376}, "bond_angles_degrees": [96.3, 101.1, 104.9, 108.3, 120.9, 127.3], "iao_charge": 0.56, "iao_charge_in_the_clean_stack": -0.07}, {"atom": "Si96", "bonds_angstrom": {"O107": 1.615, "O99": 1.616, "O290": 1.618, "Si88": 2.347}, "bond_angles_degrees": [107.2, 107.5, 107.6, 107.6, 107.7, 118.7], "iao_charge": 1.48, "iao_charge_in_the_clean_stack": 1.08}, {"atom": "O107", "bonds_angstrom": {"Si96": 1.615, "Si87": 1.65}, "bond_angles_degrees": [135.0], "iao_charge": -0.9, "iao_charge_in_the_clean_stack": -0.9}, {"atom": "Si175", "bonds_angstrom": {"O290": 1.61, "O129": 1.61, "O205": 1.613, "O242": 1.639}, "bond_angles_degrees": [107.3, 108.9, 109.6, 109.8, 110.1, 111.1], "iao_charge": 1.85, "iao_charge_in_the_clean_stack": 1.84}], "new_bonds_angstrom": {"Si87–O107": 1.65, "Si96–O290": 1.62, "Si175–O290": 1.61}, "broken_bonds_angstrom": {"Si87–Si96": 3.02, "O107–Si175": 4.19}, "largest_move_of_a_host_atom_angstrom": {"within 5 Å": 2.39, "beyond": 0.21}, "included_correction_for_periodic_images_eV": 0.0, "near_atoms_angstrom": {"O290": [0.0, 0.0, 0.0], "Si175": [0.92, -0.49, 1.23], "Si96": [-0.62, -0.19, -1.48], "O129": [1.2, -2.06, 1.02], "O99": [-1.93, -1.12, -1.34], "O107": [-1.11, 1.27, -1.99], "O205": [2.32, 0.32, 1.19], "O242": [0.13, -0.24, 2.64], "O100": [2.22, 2.33, -0.5], "Si88": [0.73, -1.11, -3.16], "H102": [2.69, -2.11, -0.94], "Si275": [3.21, 1.45, 0.46], "Si91": [1.92, -2.74, -2.03], "O97": [0.81, -3.81, -1.43], "Si95": [-3.13, -2.13, -1.77], "Si217": [1.6, -3.51, 1.63], "Si87": [-2.16, 1.81, -3.14], "Si93": [-4.01, 2.6, -1.93], "Si78": [-0.72, 3.07, -4.52], "Si79": [-3.37, 0.29, -4.51]}}, "change of HSE06's formation energy in a cell of twice the area, eV": 0.15, "higher_forms_without_the_electronic_search": {"r²SCAN": [{"eV_higher": 0.55, "net_spin_moment_mu_B": 0, "new_bonds_angstrom": {"Si88–O107": 1.65, "Si96–O290": 1.64, "Si175–O290": 1.63}, "broken_bonds_angstrom": {"Si88–Si96": 3.05, "O107–Si175": 3.47}}]}}], "to_add_to_HSE06's_formation_energies_eV": {"with O from amorphous SiO₂ that is in equilibrium with the element Si": 4.29}, "charges_tried_and_not_held": {"HSE06": {"+1": "a hole lay in the stack's own filled states, wholly or in part"}, "r²SCAN": {"+1": "a hole lay in the stack's own filled states, wholly or in part", "−1": "an electron lay in the stack's own empty states, wholly or in part", "−2": "an electron lay in the stack's own empty states, wholly or in part"}}, "agreement_of_the_functionals": {"formation_energies_of_one_sign": "1 of 1"}, "run_times": ["r²SCAN relaxation in our DFT code, 12 runs (289 to 290 atoms): 144 to 1,308 s each on 16 vCPUs (AMD EPYC, Intel Xeon, Intel Xeon 6975P-C, Intel Xeon Platinum 8488C).", "search of the defect's forms with the learned potential PET-MAD, 2 runs (290 atoms): 822 to 1,160 s each on 16 vCPUs (Intel Xeon).", "r²SCAN single point with a search for lower states in our DFT code, 2 runs (289 to 290 atoms): 189 to 208 s each on 32 vCPUs (AMD EPYC).", "r²SCAN rough single points on the proposed forms in our DFT code, 4 runs (290 atoms): 80 to 240 s each on 16 vCPUs (AMD EPYC, AMD EPYC 9755).", "relaxations with a learned potential, and not DFT, 2 runs (290 atoms): 6 to 11 s each on one shared H100.", "HSE06 relaxation in our DFT code, 3 runs (289 to 290 atoms): 484 to 1,312 s each on 32 vCPUs (AMD EPYC, AMD EPYC 9755).", "HSE06 single point with a search for lower states in our DFT code, 2 runs (289 to 290 atoms): 1,316 to 2,770 s each on 32 vCPUs (AMD EPYC, Intel Xeon).", "HISS single point with a search for lower states in our DFT code, 2 runs (289 to 290 atoms): 1,438 to 1,552 s each on 32 vCPUs (AMD EPYC).", "TASK single point with a search for lower states in our DFT code, 2 runs (289 to 290 atoms): 173 to 180 s each on 32 vCPUs (AMD EPYC).", "HSE06 relaxation in our DFT code (578 atoms): 70 s on one H200.", "HSE06 relaxation in our DFT code (579 atoms): 65 s on one H100."]}